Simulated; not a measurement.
{"formula": "La2Rh3Ge5", "space_group": "Ibam", "property": "magnetic moments under pressure", "method": {"name": "r²SCAN, from cells of slightly less and more volume with the shape and atoms relaxed, at 0 K", "program": "dft", "known_error": "In our tests of r²SCAN on three strongly magnetic metals, the net moment's fall with pressure was within 12% of the measured one in two of them, but three times too small in YFe₂, and in 29 crystals whose d ln m/d ln V was 1 or more, another meta-GGA found no magnetic order in half, and typically differed by a factor of two in the rest."}, "caution": "The crystal's structure or ground state is in some doubt; see the notes after the results.", "values": {"log_moment_slope_with_log_volume": null, "hydrostatic_bulk_modulus_GPa": 125}, "structure": {"cell": {"a": 10.168, "b": 12.177, "c": 6.091}, "sites": [["La", "8j", 0.232, 0.3679, 0], ["Rh", "4a", 0, 0, 0.25], ["Rh", "8j", 0.1085, 0.6397, 0], ["Ge", "4b", 0.5, 0, 0.25], ["Ge", "8g", 0, 0.2258, 0.25], ["Ge", "8j", 0.1553, 0.1013, 0]], "relaxed_in": "r²SCAN", "starting_structure": "a calculated one from the Materials Project"}, "ground_state": {"method": "r²SCAN", "program": "dft", "energy_above_hull_meV_per_atom": 0, "magnetic_order": "antiferromagnetic", "kind_of_order_is_decided_in_this_method": false}, "notes_on_the_results": {"notes": ["With 2% less and more volume (steps of 0.02 in ln V), and the shape and atoms relaxed, in the same magnetic order, the pressure changes by +2.61 and −2.38 GPa, which is a bulk modulus of 125 GPa. Each 1% of volume changes a by 0.26%, b by 0.28% and c by 0.46%.", "The moments are too weak for a slope, at 0.029 μB per atom. From the squeezed cell to the stretched one, the integral of the spin density's size is 0.024, 0.029 and 0.032 μB per atom.", "The remaining notes are on the crystal's structure and ground state.", "The magnetic order is undecided, since the lowest states are too close to rank with confidence. Only some starts reach its moments, and DFT often gives such a metal moments that the real one lacks, so this one's may not be real."]}, "run_times": {"this_property": ["r²SCAN relaxation in a fixed cell, 9 runs (40 atoms, 128 k-points, spin-polarised): from 2.5 min (2 steps) to 5.2 min (3 steps) on 16 vCPUs (AMD EPYC), summing to 32 min."]}}